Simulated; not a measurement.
{"formula": "Na2Gd2MgSi4O12F2", "space_group": "P2_1/c", "property": "a calculation that gave no result", "of": {"calculation": "magnetocrystalline anisotropy", "settings": {"functional": "r2SCAN", "self-consistent": true}}, "method": {"name": "magnetocrystalline anisotropy, for the crystal as relaxed in r²SCAN", "program": "dft"}, "notes": ["The remaining notes are on the crystal's structure and ground state.", "The gap in r²SCAN is typically 20 to 30% too narrow, by our tests.", "r²SCAN can choose the wrong magnetic order, or give one to a crystal that really has none."], "caution": "The crystal's structure or ground state is in some doubt; see the notes after the results.", "structure": {"cell": {"a": 5.164, "b": 7.498, "c": 14.364, "beta": 90.23}, "sites": [["Na", "4e", 0.5009, 0.0392, 0.7886], ["Gd", "4e", 0.4855, 0.2291, 0.5428], ["Mg", "2a", 0, 0, 0], ["Si", "4e", 0.0241, 0.7402, 0.814], ["Si", "4e", 0.0373, 0.6291, 0.1148], ["O", "4e", 0.1398, 0.5409, 0.8466], ["O", "4e", 0.1383, 0.238, 0.9463], ["O", "4e", 0.1465, 0.7284, 0.2098], ["O", "4e", 0.1652, 0.6257, 0.3856], ["O", "4e", 0.2856, 0.2426, 0.6865], ["O", "4e", 0.2869, 0.5566, 0.0585], ["F", "4e", 0.3371, 0.5388, 0.5615]], "relaxed_in": "r²SCAN", "starting_structure": "a measured one from the Crystallography Open Database"}, "ground_state": {"method": "r²SCAN", "program": "dft", "energy_above_hull_meV_per_atom": 0, "magnetic_order": "antiferromagnetic", "kind_of_order_is_decided_in_this_method": false}, "notes_on_the_results": {"notes": ["The anisotropy is not settled, since the spins' response to spin–orbit coupling comes out unstable. An unstable response may be the method's fault, or the calculated collinear order may be no minimum.", "The remaining notes are on the crystal's structure and ground state.", "The magnetic order is undecided, since the lowest states are too close to rank with confidence."]}, "run_times": {"this_calculation": ["r²SCAN single point with force-theorem magnetic anisotropy, stopped by an error, 3 runs (46 atoms, 24 k-points, spin-polarised): 3.6 to 5.8 min each on 16 vCPUs (AMD EPYC), summing to 13 min."]}}